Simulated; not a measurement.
{"formula": "K3(CO3)F", "space_group": "R-3c", "property": "point defect", "of": {"defect": "Cr on K's site"}, "method": {"name": "r²SCAN supercell at one k-point, searched from several starting structures in PBEsol, corrected for its size, and set against HSE06's band edges", "program": "VASP 6.6.1, with our DFT code for the band edges and the permittivity, and pydefect 0.10.1 for the correction", "known_error": "Twenty-nine levels of Ti to Cu, nearly all in tetrahedral semiconductors, were 0.2 eV from measured ones on average, but both in gaps of over 3.5 eV were 0.8 too high; formation energies were 0.5 eV off for Schottky and Frenkel pairs, nearly all in halides, and a like calculation of neutral oxygen vacancies was 0.8 eV off."}, "notes": ["Charges from +3 to −3 were calculated, in a supercell of 64 atoms whose images lie 10.1 Å apart. There, at one mean-value k-point, away from Γ, VASP relaxed 40 defect structures with PBEsol, and then, with r²SCAN, the best at each charge that the defect held. A relaxation stops, often at its first step in the second functional, once it is predicted to gain under 4 meV more in the first or 8 meV in the second, and that gain is counted. One that runs out of steps may have up to 50 meV left. The size correction (after Kumagai and Oba) uses a static permittivity of 6.0 to 6.6 by axis.", "Only the nearest neighbours are listed, so longer bonds may be left out.", "The remaining notes are on the crystal's structure and ground state.", "The gap in r²SCAN is typically 20 to 30% too narrow, by our tests."], "caution": "Some of these results are doubtful; see the notes after them.", "values": {"stable_charges": null, "transition_levels": null, "formation_energy_with_fermi_level_at_valence_band_top_eV": null, "formation_energy_with_fermi_level_in_mid_gap_eV": null}, "structure": {"cell": {"a": 7.421, "c": 16.106}, "sites": [["K", "18e", 0.4305, 0, 0.25], ["C", "6a", 0, 0, 0.25], ["O", "18e", 0.8254, 0, 0.25], ["F", "6b", 0, 0, 0]], "relaxed_in": "r²SCAN", "starting_structure": "a measured one from the Crystallography Open Database"}, "ground_state": {"method": "r²SCAN", "program": "our DFT code", "energy_above_hull_meV_per_atom": 3, "magnetic_order": "none"}, "notes_on_the_results": {"notes": ["The band edges are HSE06's, by our DFT code, 5.9 eV apart. Aligned by the mean electrostatic potential, HSE06's valence-band top lies 0.89 eV below r²SCAN's, and its conduction-band bottom 0.30 eV above r²SCAN's, whose gap is 4.68 eV with the supercell's settings. Unless it is said below, a deep level stays put while those edges move, so its depth changes by that edge's shift.", "The defect's levels aren't settled, since at a charge of +3, +2 and +1 a run didn't finish or didn't settle.", "The study goes on without counting those runs of the defect, so none of the numbers below is settled. That leaves no calculated state at a charge of +3 and +2, though one there may be stable. It may lie far lower, so any formation energy below may be far too high, and any charge beyond those that were calculated is a guess. As the Fermi level rises through the gap, the defect's charge goes from +1 to 0, then −1, then −2. (+1/0) lies 3.82 eV above the valence-band top and 2.06 eV below the conduction-band bottom. (0/−1) lies 5.41 eV above the valence-band top and 0.46 eV below the conduction-band bottom. (−1/−2) lies 5.54 eV above the valence-band top and 0.34 eV below the conduction-band bottom.", "At a charge of +1, with four unpaired electrons and 96% of the atoms' spin on one Cr, it has 2 F at 1.99 to 2.02 Å and 3 O at 2.05 to 2.39 Å, where K had 2 F at 2.58 Å and 5 O at 2.78 to 2.93 Å (of which 2 O are now 3.27 to 3.80 Å away), and lies 0.8 Å off the site, and 2 F atoms have moved 0.9 Å towards the defect's site. At a charge of 0, with five unpaired electrons and 97% of the atoms' spin on one Cr, it has 2 F at 2.09 Å and 2 O at 2.57 to 2.60 Å, where K had 2 F at 2.58 Å and 5 O at 2.78 to 2.93 Å (of which 3 O are now 3.08 to 3.26 Å away). At a charge of −1, with four unpaired electrons and 90% of the atoms' spin on one Cr, it has 3 O at 1.96 to 2.63 Å and 1 C at 2.06 Å, where K had 2 F at 2.58 Å and 5 O at 2.78 to 2.93 Å (of which 2 O are now 4.27 to 4.33 Å away and 2 F are now 3.01 Å away), and lies 1.3 Å off the site, and 3 O atoms have moved 0.7 to 0.9 Å off their sites. At a charge of −2, with five unpaired electrons and 88% of the atoms' spin on one Cr, it has 2 O at 2.01 to 2.52 Å, 1 C at 2.14 Å and 1 F at 2.18 Å, where K had 2 F at 2.58 Å and 5 O at 2.78 to 2.93 Å (of which 3 O are now 3.37 to 4.53 Å away and 1 F is now 3.44 Å away), and lies 1.0 Å off the site, and one O atom has moved 1.3 Å away from the defect's site.", "Formation energy, not settled: 2.91 eV with the Fermi level in mid-gap (−0.02 eV at the valence-band top and 3.00 eV at the conduction-band bottom), under the conditions of growth that favour the defect most, with chemical potentials, counted from the elements at 0 K, of −1.54 eV for Cr and −1.19 eV for K, in equilibrium with elemental C, solid K₂CO₃ from the Materials Project and solid Cr₂O₃ from the Materials Project. Where the energy is below zero, the defect would form until it had moved the Fermi level. These energies put the crystal 3 meV per atom above its competing phases of other formulas, which is within the functional's error, so it is taken as level with them, which narrows the chemical potentials' range or fixes them.", "At a charge of 0 the defect can capture a hole from the valence-band top, which frees 3.82 eV. Its luminescence isn't settled, since its levels aren't, so these numbers are only for information. The atoms then move, by 6.3 amu^½ Å in mass-weighted distance, and give 2.35 eV to phonons, so the emission peaks at 1.47 eV. Of that relaxation, 0.56 eV is the correction for the cell's size, mostly for the ions' polarisation beyond it. The motion and its forces are only those within the cell. By the forces that set off that motion, the phonons' mean energy is 34 meV, and so the Huang–Rhys factor is 70. That makes the band 0.66 eV wide at half its height in the cold, and 0.88 eV at 300 K. The two states' parabolas cross 0.23 eV up, which is the classical barrier to capture without light. Any error in HSE06's gap passes into these energies.", "At a charge of +3, +2, +1, −2 and −3 at least one starting structure didn't settle, or rearranged the whole cell, and is left out. Where Cr has a partly filled d or f shell, its levels are less sure, since r²SCAN misplaces such a shell. The spin isn't settled, since with three unpaired electrons the charge of −2 lies only about 0.09 eV higher than with five."]}, "run_times": {"this_property": ["Our DFT code, r²SCAN single point (16 atoms, 50 k-points): 9 s on 4 vCPUs (AMD EPYC).", "Our DFT code, HSE06 single point (16 atoms, 3×3×3 k-mesh): 16 s on 16 vCPUs (AMD EPYC).", "Our DFT code, r²SCAN single point with band energies (16 atoms, 80 k-points, bands at 4 k-points): 12 s on 4 vCPUs (AMD EPYC).", "Our DFT code, r²SCAN DFPT Γ-point phonons, permittivity and Born charges with their ground state (16 atoms, 50 k-points, further k-points of its own for the field's response): 29 s on 16 vCPUs (AMD EPYC).", "pydefect, finite-size charge corrections, 33 runs: 2 to 4 s each on 4 vCPUs, summing to 80 s.", "Its runs, timed or not, include those on the perfect crystal, and any on an element, but not those behind its hull of competing phases."]}}